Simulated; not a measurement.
{"formula": "MgPdTe", "space_group": "Pnma", "property": "relaxed structure and formation energy", "method": {"name": "r²SCAN", "program": "dft", "known_error": "On compounds other than oxides and halides in our tests, it missed measured formation enthalpies by 0.06 eV per atom and volumes by 1.6% on average. Its competing phases and elements may have used any of our builds. Put on one zero, their energies agreed within 0.13 meV per atom in nine of ten, but about one magnetic run in fifty ended in another state."}, "notes": ["A learned potential took the relaxation's first steps, and DFT finished it. No distortion of lower symmetry was looked for, except any that an order of spins or orbitals brings, so the crystal may be unstable against one.", "The values with spin–orbit coupling rest on a further run, with no atom moved. All the others leave it out.", "The hull is built from a list of measured and predicted phases of these elements, in the same method. Most of those were relaxed by a learned potential and then loosely by DFT, which in a few left the potential's cell as it was.", "In our tests the cohesive energies of 22 transition metals missed by 0.4 eV per atom on average, and a compound carries its elements' errors in proportion.", "The formation energy is relative to hcp Mg, fcc Pd (ferromagnetic in r²SCAN, unlike the real metal; the moments lower that metal by about 10 meV per Pd atom) and trigonal Te."], "caution": "Some of these results are doubtful; see the notes after them.", "structure": {"cell": {"a": 9.044, "b": 4.411, "c": 6.426}, "sites": [["Mg", "4c", 0.1342, 0.25, 0.2563], ["Pd", "4c", 0.3912, 0.25, 0.4788], ["Te", "4c", 0.1301, 0.25, 0.716]], "relaxed_in": "r²SCAN", "before_relaxation": {"source": "a calculated one from the Alexandria database", "space_group": "Pnma", "cell": {"a": 9.16, "b": 4.446, "c": 6.423}, "sites": [["Mg", "4c", 0.1372, 0.25, 0.2479], ["Pd", "4c", 0.3893, 0.25, 0.4763], ["Te", "4c", 0.1279, 0.25, 0.7121]]}}, "values": {"formation_energy_eV_per_atom": -0.686, "energy_above_hull_meV_per_atom": 97, "cohesive_energy_eV_per_atom": 3.38, "band_gap_eV": 0.0, "states_at_fermi_level_per_eV_per_atom": 0.02, "unenhanced_sommerfeld_coefficient_mJ_per_K2_per_mol_of_atoms": 0.05, "density_g_per_cm3": 6.69, "volume_Å3_per_atom": 21.36, "magnetic_order": "none", "formation_energy_with_spin_orbit_eV_per_atom": -0.677, "band_gap_with_spin_orbit_eV": 0.0, "states_at_fermi_level_with_spin_orbit_per_eV_per_atom": 0.016, "dimensions_of_bonding": 3, "is_polar": false, "nearest_neighbours_Å": {"Mg–Pd": 2.67, "Pd–Te": 2.78}, "neighbours": {"Mg": "4 Pd (1 at 2.67, 1 at 2.73 and 2 at 2.85 Å) and 5 Te (1 at 2.95, 2 at 3.08 and 2 at 3.26 Å) [1 more Te at 3.47 Å]", "Pd": "4 Mg (1 at 2.67, 1 at 2.73 and 2 at 2.85 Å), 4 Te (2 at 2.78, 1 at 2.81 and 1 at 2.92 Å) and 2 Pd at 2.97 Å [PdTe₄ tetrahedron, angles 105 to 117°]", "Te": "4 Pd (2 at 2.78, 1 at 2.81 and 1 at 2.92 Å) and 5 Mg (1 at 2.95, 2 at 3.08 and 2 at 3.26 Å)"}, "lowest_mixture_of_other_formulas": [{"formula": "MgTe", "space_group": "P6_3mc", "share_of_atoms": 0.533, "formation_energy_eV_per_atom": -1.061, "structure_is_from": "the Materials Project"}, {"formula": "MgPd5Te", "space_group": "P4/mmm", "share_of_atoms": 0.467, "formation_energy_eV_per_atom": -0.465, "structure_is_from": "OQMD"}], "energy_above_that_mixture_meV_per_atom": 97}, "notes_on_the_results": {"notes": ["The states at the Fermi level are averaged over about 0.1 eV. Its bands overlap so little that this average may be what gives it most of them, so they and the Sommerfeld coefficient are only rough.", "Through its 5 Te, Mg shares a face with 1 Pd, edges with 6 Mg and 3 Pd, and corners with 8 Mg (Mg–Te–Mg 94 to 171°) and 11 Pd. Through its 4 Te, Pd shares a face with 1 Mg, edges with 3 Mg and 2 Pd, and corners with 11 Mg and 8 Pd (Pd–Te–Pd 105 to 171°).", "Another structure of this formula, one from OQMD in space group F-43m, lies 59 meV per atom below the crystal. That structure has a formation energy of −0.745 eV per atom and 21.5 Å³ per atom, and is listed with 3 atoms in its primitive cell. On its own mesh of k-points, that structure's gap is zero in r²SCAN.", "No lower state came from starting with parallel spins.", "It has no gap, as the valence and conduction bands overlap, by at least 0.12 eV.", "With spin–orbit coupling any gap is at most 0.05 eV.", "Its bands, in r²SCAN, touch or overlap only slightly, and that functional can close a real gap."]}, "run_times": {"relaxation_and_ground_state": ["The learned potential PET-MAD, first guess at the structure, which DFT may not use (12 atoms): 17 s on 4 vCPUs (Intel Xeon).", "r²SCAN single point, 5 runs (12 atoms): from 26 s (36 k-points, spin-polarised) to 51 s (120 k-points, spin-polarised, light settings) on 4 vCPUs (Intel Xeon), summing to 3.1 min.", "r²SCAN single point (12 atoms, 360 k-points): 19 s on 16 vCPUs (Intel Xeon).", "r²SCAN relaxation (12 atoms, 80 k-points, 6 steps): 14 s on 16 vCPUs (Intel Xeon).", "r²SCAN single point with band energies, 4 runs (12 atoms, 200 k-points): from 19 s (bands at 39 k-points) to 30 s (bands at 518 k-points) on 16 vCPUs (Intel Xeon), summing to 92 s.", "r²SCAN single point with density of states (12 atoms, 108 k-points, 864-point k-mesh for the density of states): 25 s on 16 vCPUs (Intel Xeon).", "r²SCAN+SOC single point with density of states (12 atoms, 108 k-points, 864-point k-mesh for the density of states): 4.3 min on 16 vCPUs (Intel Xeon).", "r²SCAN+SOC single point with band energies (12 atoms, 108 k-points, bands at 16 k-points): 21 s on 16 vCPUs (Intel Xeon).", "Together these used 2.1 vCPU-hours."]}}